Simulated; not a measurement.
{"formula": "CoF3", "space_group": "C222", "property": "altermagnetism and spin splitting", "method": {"name": "r²SCAN+U (U = 2.3 eV on Co)", "program": "dft", "known_error": "Its classing of a given order agreed with a second analysis for all 137 antiferromagnets in our tests, so it is as sure as the calculated order and structure."}, "notes": ["The remaining notes are on the crystal's structure and ground state.", "In our tests on five chlorides and bromides, the gap in r²SCAN with a U was up to 1.5 eV too narrow. We have tested no fluoride, whose gap may be several eV too narrow.", "r²SCAN+U can choose the wrong magnetic order, or give one to a crystal that really has none.", "With a U, an order of the d orbitals can distort a crystal far more than it really does."], "values": {"is_altermagnet": false, "largest_spin_moment_within_a_sphere_μB": 3.1, "best_other_order_less_best_altermagnet_meV_per_magnetic_atom": -99}, "measured": ["Measured on CoF3 (R-3c): ordered moment 4.4 μB (for Co, 4.2 K).", "Measured on CoF3 (rhombohedral VF3 type, R-3c): ordered moment 4.4 μB (for Co, neutron diffraction)."], "structure": {"cell": {"a": 7.595, "b": 15.191, "c": 3.82}, "sites": [["Co", "4g", 0, 0.1246, 0], ["Co", "4g", 0, 0.375, 0], ["F", "2a", 0, 0, 0], ["F", "2b", 0, 0.5, 0], ["F", "4g", 0, 0.2451, 0], ["F", "4h", 0, 0.1204, 0.5], ["F", "4h", 0, 0.3718, 0.5], ["F", "8l", 0.2447, 0.3743, 0.9927]], "relaxed_in": "r²SCAN+U (U = 2.3 eV on Co)", "starting_structure": "a calculated one from the Materials Project"}, "ground_state": {"method": "r²SCAN+U", "program": "dft", "energy_above_hull_meV_per_atom": 23, "magnetic_order": "antiferromagnetic"}, "notes_on_the_results": {"notes": ["In the calculated order, spins are opposed in all of the Co1–Co1 pairs at 3.79 Å and in all of the Co1–Co2 pairs at 3.80 Å. An element's sites are numbered as they come in the structure. The real crystal's pattern can be another.", "It isn't an altermagnet, since a translation takes one spin's atoms to the other's, which makes the two spins' bands the same at every k-point. Of the orders that were searched, the best altermagnet lies 99 meV per Co higher. That compares the best order of each sort on the structure and k-points of the search's rougher runs, and so leaves out what each gains by relaxing.", "The remaining notes are on the crystal's structure and ground state.", "The crystal's structure is within 0.1 Å of space group Cmmm.", "The crystal's relaxation began in space group Cmmm with 16 atoms in the primitive cell, and didn't keep that symmetry.", "The crystal lies 23 meV per atom above another structure of this formula, in space group C2/c."]}}